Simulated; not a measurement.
{"formula": "Fe3Zn4", "space_group": "P6_3/m", "property": "orbital make-up of the electronic states", "method": {"name": "r²SCAN, with Löwdin's projections of the states", "program": "our DFT code", "known_error": "In our tests on 61 crystals, our DFT code and VASP agreed within 0.05 eV on a centre and 1 point on a share nine times in ten, but another choice of orbitals often changes a share by 10 to 60% of itself, and typically moves a centre by 0.1 eV, or by 0.3 for an early metal's d and 0.7 for a metal's p."}, "notes": ["Our DFT code projects the states on free atoms' orbitals, made orthogonal by Löwdin's method, and our own script averages over energy, so counts and shares are approximate.", "A shell's centre is the mean energy of the middle 80% of its filled states, over all its element's atoms, and its marks are the means around their 10% and 90% points. Its count includes its share of the bonds, so a formally empty shell has one too.", "In our tests against measurement (in arXiv:1505.05245 and arXiv:2007.11150), r²SCAN put the d states of Zn and Cd 1.6 to 3.2 eV too high.", "Energies are from the Fermi level, and states are counted down to −12 eV, or −17 for Zn 3d. A shell may have gaps between its marks, so its centre is a mean and needn't be a level. Weight in a distant band can pull a mark far out, and the centre too.", "Densities of states are of both spins, and are converged to about 5%, except beside narrow peaks and in dips. Those at the Fermi level are averaged over about 0.1 eV, so beside a steep edge they take in its tail.", "The remaining notes are on the crystal's structure and ground state.", "r²SCAN puts the magnetic metals Cr, Fe and Co too low in energy beside many of their compounds, so one that has been made can seem unstable, most of all where that element is among its competing phases.", "r²SCAN can give a metal moments that are too large, or that the real one lacks, and can choose the wrong order."], "caution": "Some of these results are doubtful; see the notes after them.", "structure": {"cell": {"a": 7.005, "c": 4.269}, "sites": [["Fe", "6h", 0.0428, 0.2199, 0.25], ["Zn", "2c", "1/3", "2/3", 0.25], ["Zn", "6h", 0.4707, 0.3814, 0.25]], "relaxed_in": "r²SCAN", "starting_structure": "a calculated one from the Open Quantum Materials Database"}, "values": {"filled_shells": {"Fe 3d": {"electrons_per_atom": 6.8, "centre_eV": -2.6, "lower_mark_eV": -4.5, "upper_mark_eV": -0.8}, "Zn 3d": {"electrons_per_atom": 10.0, "centre_eV": -7.86, "lower_mark_eV": -8.5, "upper_mark_eV": -7.3}}, "states_at_the_fermi_level_per_eV_per_atom": 0.41, "mean_states_per_eV_per_atom_in_ranges_from_the_fermi_level": {"−1.5 to 0 eV": 0.65, "−0.3 to 0 eV": 0.41, "0 to 0.3 eV": 0.45, "0 to 1.5 eV": 0.46}, "shares_at_the_fermi_level_percent": {"Fe 3d": 59, "Zn 3d": 1, "the rest": 40}, "states_at_the_fermi_level_per_eV_per_atom_of_its_element": {"Fe 3d": 0.56, "Zn 3d": 0.008}}, "ground_state": {"method": "r²SCAN", "program": "our DFT code", "energy_above_hull_meV_per_atom": 43, "magnetic_order": "antiferromagnetic"}, "notes_on_the_results": {"notes": ["Within 1.5 eV of the Fermi level the density of states, per eV and atom and averaged over about 0.1 eV, is highest (0.88) at −0.80 eV. Within 1.5 eV of the Fermi level it is lowest (0.38) at +0.75 eV.", "The rest of the states lies in shells that aren't named, such as most elements' outer s, or in no orbital, as between the atoms. At the Fermi level it is so large that the named shells are a poor description. Most metals' empty p shells aren't projected on, so their neighbours' counts and shares take in part of that weight.", "The remaining notes are on the crystal's structure and ground state.", "Another structure of this formula, one from OQMD in space group P6_3/m too but with its atoms arranged differently, lies 10 meV per atom below the crystal.", "In its magnetic order, a distortion strains the crystal by up to 1.1% and shifts atoms by up to 0.08 Å, which is averaged out in the structure that is given."]}, "run_times": {"this_property": ["Our DFT code, r²SCAN single point with density of states (28 atoms, 120 k-points, 900-point k-mesh for the density of states, spin-polarised): 6.7 min on 16 vCPUs (Intel Xeon)."]}}